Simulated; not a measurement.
{"formula": "GdCoSi2", "space_group": "Cmcm", "property": "Mössbauer parameters", "of": {"nucleus": "155Gd"}, "method": {"name": "r²SCAN", "program": "dft", "known_error": "In our tests its isomer shifts missed 17 measured ones by 0.02 mm/s on average, of a range of 0.7."}, "notes": ["The parameters are for atoms at rest. Velocities are for the γ ray of 86.5 keV. The coupling is eQVzz, for the ground level's tabulated quadrupole moment Q of +1270 mb (Stone, IAEA, INDC(NDS)-0833, 2021).", "The isomer shift is against a source in SmPd₃, from the density at the nucleus by a straight line that is fitted to the measured shifts of 17 sites. Thirteen of those sites are in closely related silicides, and none is in an oxide. In our tests on three metals, Vzz was 0.4 to 1.6 times the measured one.", "Spin–orbit coupling is left out, which can move the gradients at and beside Gd. In our tests it moved some heavy elements' by next to nothing, and Bi's in Bi₂Se₃ by over half.", "The gradients are those of the magnetic state, whose order, uneven filling of the orbitals or slight distortion can give a site a gradient or an asymmetry that the structure's symmetry forbids.", "The remaining notes are on the crystal's structure and ground state.", "r²SCAN can choose the wrong magnetic order in a metal."], "structure": {"cell": {"a": 4.052, "b": 16.2, "c": 3.983}, "sites": [["Gd", "4c", 0, 0.1082, 0.25], ["Co", "4c", 0, 0.3201, 0.25], ["Si", "4c", 0, 0.457, 0.25], ["Si", "4c", 0, 0.75, 0.25]], "relaxed_in": "r²SCAN", "starting_structure": "a calculated one from the Open Quantum Materials Database"}, "values": {"sites": {"Gd": {"isomer_shift_mm_per_s": 0.53, "quadrupole_coupling_mm_per_s": 2.93, "Vzz_1e21_V_per_m2": 6.66, "asymmetry": 0.31, "Vzz_axis": "along b"}}}, "ground_state": {"method": "r²SCAN", "program": "dft", "energy_above_hull_meV_per_atom": 0, "magnetic_order": "antiferromagnetic"}, "notes_on_the_results": {"notes": ["No hyperfine field is given, since in our tests at Eu and Gd its contact part was 3 to 8 times the whole measured field."]}, "run_times": {"this_property": ["r²SCAN single point with electric field gradients, 2 runs (16 atoms, spin-polarised): 2.2 min (405 k-points) and 3.6 min (792 k-points) on 16 vCPUs (AMD EPYC)."]}}